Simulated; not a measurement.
{"formula": "Sc3Ru", "space_group": "Immm", "property": "Mössbauer parameters", "of": {"nucleus": "99Ru"}, "method": {"name": "r²SCAN", "program": "dft", "known_error": "In our tests its isomer shifts missed 11 measured ones by 0.06 mm/s on average, of a range of 1.9."}, "notes": ["The parameters are for atoms at rest. Velocities are for the γ ray of 89.4 keV. The coupling is eQVzz, for the excited level's tabulated quadrupole moment Q of +231 mb (Stone, IAEA, INDC(NDS)-0833, 2021).", "The isomer shift is against Ru metal, from the density at the nucleus by a straight line that is fitted to the measured shifts of 11 sites. Four of those are complex ions, which we calculated in salts of our own choice. We haven't compared this nucleus's calculated couplings with measured ones.", "Where the asymmetry is near 1, the signs and Vzz's axis say little."], "caution": "The crystal's structure or ground state is in some doubt; see the notes after the results.", "values": {"sites": {"Ru": {"isomer_shift_mm_per_s": 0.03, "quadrupole_coupling_mm_per_s": 0.82, "Vzz_1e21_V_per_m2": 10.6, "asymmetry": 0.98}}}, "structure": {"cell": {"a": 3.337, "b": 4.889, "c": 9.985}, "sites": [["Sc", "2a", 0, 0, 0], ["Sc", "4j", 0.5, 0, 0.2973], ["Ru", "2c", 0.5, 0.5, 0]], "relaxed_in": "r²SCAN", "starting_structure": "a calculated one from the Alexandria database"}, "ground_state": {"method": "r²SCAN", "program": "dft", "energy_above_hull_meV_per_atom": 34, "magnetic_order": "none"}, "notes_on_the_results": {"notes": ["At Ru the asymmetry is so near 1 that the quadrupole coupling and Vzz have no sign.", "By Löwdin's projections, Ru's d orbitals hold 7.63 electrons, and dxy + dx²−y² − (dxz + dyz)/2 − dz² is +0.01, with z along the axis of Vzz. These counts move charge from anions to cations, so they compare only between sites with like neighbours, and to about 0.03 electron. A positive imbalance makes Vzz more positive, but uneven p orbitals, which aren't counted, often outweigh it.", "The remaining notes are on the crystal's structure and ground state.", "Another structure of this formula, one built by analogy with a form of Lu₃Ru, in space group Pnma, lies 22 meV per atom below the crystal."]}, "run_times": {"this_property": ["r²SCAN single point with electric field gradients, 2 runs (4 atoms): 10 s (5,184 k-points) and 32 s (12,288 k-points) on 16 vCPUs.", "r²SCAN single point (4 atoms, 2,560 k-points): 36 s on 4 vCPUs (Intel Xeon).", "Together these used 14 vCPU-minutes."]}}